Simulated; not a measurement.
{"series": "Slip in B2 CoFe", "what_changes": "the fault or slip", "about": "These values are gathered from the members' own records, and the series may have further members that aren't given here. A pair of members is compared in the methods that have both. The methods disagree on it if two put it in opposite orders, each by more than any stated margin, and it's otherwise too close to tell if one is within that margin. Signs are counted likewise. A percentage is null where the mean size is within the margin. Agreement between methods doesn't show that they're right.", "quantities": [{"quantity": "the highest energy on the straight path, in mJ/m²", "methods_and_checks": ["The energy of slip hasn't been checked against measurements."], "members": [{"member": "slip by 1/2[1 -1 1] on (1 1 0)"}, {"member": "slip by 1/2[1 1 -1] on (1 1 2)"}, {"member": "slip by [0 0 1] on (1 0 0)"}, {"member": "slip by [0 0 1] on (1 1 0)"}]}]}